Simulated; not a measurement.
{"formula": "Ba2Pd2In3", "space_group": "C2/m", "property": "Bader charges", "method": {"name": "r²SCAN, with Bader's analysis of the density", "program": "our DFT code", "known_error": "In our tests on over 100 crystals, our DFT code's and VASP's mean charges of an element differed by 0.01 e in the median, and by about 0.3 e at most, in perchlorates, where our DFT code's match a calculation with all the electrons."}, "notes": ["Sites are numbered by element in the order of the structure's list, and are given only where an element's atoms differ by 0.05 e or more.", "A Bader charge is not an oxidation state: in a salt it's usually smaller, and in an alloy it also counts how the atoms share the space.", "Our own script averages the atoms' charges, and gives any maximum of the density on a bond between two like atoms of a non-metal or metalloid to those atoms.", "Electrons between the atoms, as in an electride, count as an atom's unless the density has a maximum there."], "structure": {"cell": {"a": 12.033, "b": 4.495, "c": 8.246, "beta": 120.17}, "sites": [["Ba", "4i", 0.3647, 0, 0.2331], ["Pd", "4i", 0.3724, 0, 0.7958], ["In", "2a", 0, 0, 0], ["In", "4i", 0.1497, 0, 0.4371]], "relaxed_in": "r²SCAN", "starting_structure": "a calculated one from the Alexandria database"}, "values": {"mean_charges_e": {"Ba": 1.17, "Pd": -0.94, "In": -0.15}, "charges_of_unlike_sites_e": {"In1": -0.09, "In2": -0.18}, "mean_basin_volumes_Å3": {"Ba": 29.4, "Pd": 25.6, "In": 27.6}}, "ground_state": {"method": "r²SCAN", "program": "our DFT code", "energy_above_hull_meV_per_atom": 34, "magnetic_order": "none"}, "run_times": {"this_property": ["Our DFT code, r²SCAN single point with Bader charges (7 atoms, 450 k-points): 42 s on 4 vCPUs (AMD EPYC)."]}}